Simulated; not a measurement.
{"formula": "CoGeAs", "space_group": "P2_1/c", "property": "orbital make-up of the electronic states", "method": {"name": "r²SCAN, with Löwdin's projections of the states", "program": "our DFT code", "known_error": "In our tests on 61 crystals, our DFT code and VASP agreed within 0.05 eV on a centre and 1 point on a share nine times in ten, but another choice of orbitals often changes a share by 10 to 60% of itself, and typically moves a centre by 0.1 eV, or by 0.3 for an early metal's d and 0.7 for a metal's p."}, "notes": ["Our DFT code projects the states on free atoms' orbitals, made orthogonal by Löwdin's method, and our own script averages over energy, so counts and shares are approximate.", "A shell's centre is the mean energy of the middle 80% of its filled states, over all its element's atoms, and its marks are the means around their 10% and 90% points. Its count includes its share of the bonds, so a formally empty shell has one too.", "Energies are from the Fermi level, and states are counted down to −12 eV, or −17 for Ge 4s, Ge 4p, As 4s and As 4p. A shell may have gaps between its marks, so its centre is a mean and needn't be a level. Weight in a distant band can pull a mark far out, and the centre too.", "Densities of states are of both spins, and are converged to about 5%, except beside narrow peaks and in dips. Those at the Fermi level are averaged over about 0.1 eV, so beside a steep edge they take in its tail.", "The rest of the states lies in shells that aren't named, such as most elements' outer s, or in no orbital, as between the atoms. Most metals' empty p shells aren't projected on, so their neighbours' counts and shares take in part of that weight.", "The remaining notes are on the crystal's structure and ground state.", "r²SCAN puts the magnetic metals Cr, Fe and Co too low in energy beside many of their compounds, so one that has been made can seem unstable, most of all where that element is among its competing phases.", "r²SCAN can give a metal moments that are too large, or that the real one lacks, and can choose the wrong order."], "caution": "The crystal's structure or ground state is in some doubt; see the notes after the results.", "values": {"filled_shells": {"Co 3d": {"electrons_per_atom": 7.9, "centre_eV": -1.78, "lower_mark_eV": -3.7, "upper_mark_eV": -0.7}, "Ge 4s": {"electrons_per_atom": 1.5, "centre_eV": -8.07, "lower_mark_eV": -11.6, "upper_mark_eV": -3.1}, "Ge 4p": {"electrons_per_atom": 2.6, "centre_eV": -3.5, "lower_mark_eV": null, "upper_mark_eV": -0.7}, "As 4s": {"electrons_per_atom": 1.6, "centre_eV": -11.05, "lower_mark_eV": -13.2, "upper_mark_eV": -5.4}, "As 4p": {"electrons_per_atom": 3.4, "centre_eV": -3.65, "lower_mark_eV": -7.8, "upper_mark_eV": -0.9}}, "states_at_the_fermi_level_per_eV_per_atom": 0.31, "mean_states_per_eV_per_atom_in_ranges_from_the_fermi_level": {"−1.5 to 0 eV": 1.09, "−0.3 to 0 eV": 0.39, "0 to 0.3 eV": 0.29, "0 to 1.5 eV": 0.27}, "shares_at_the_fermi_level_percent": {"Co 3d": 42, "As 4p": 27, "Ge 4p": 23, "Ge 4s": 3, "As 4s": 1, "the rest": 3}, "states_at_the_fermi_level_per_eV_per_atom_of_its_element": {"Co 3d": 0.4, "Ge 4s": 0.024, "Ge 4p": 0.22, "As 4s": 0.013, "As 4p": 0.25}}, "structure": {"cell": {"a": 5.633, "b": 5.905, "c": 6.122, "beta": 117.31}, "sites": [["Co", "4e", 0.2435, 0.0084, 0.4976], ["Ge", "4e", 0.3417, 0.6423, 0.6832], ["As", "4e", 0.1602, 0.124, 0.8208]], "relaxed_in": "r²SCAN", "starting_structure": "a calculated one from the Alexandria database"}, "ground_state": {"method": "r²SCAN", "program": "our DFT code", "energy_above_hull_meV_per_atom": 60, "magnetic_order": "antiferromagnetic", "kind_of_order_is_decided_in_this_method": false}, "notes_on_the_results": {"notes": ["Part of Ge 4p lies far down, among the s bands, which pull its lower mark down to −9.8 eV, so that isn't given as a value.", "Within 1.5 eV of the Fermi level the density of states, per eV and atom and averaged over about 0.1 eV, is highest (2.04) at −1.35 eV. It stays above half of that from −1.88 to −0.58 eV, which reaches beyond those 1.5 eV. Within 1.5 eV of the Fermi level it is lowest (0.11) at +0.65 eV.", "The remaining notes are on the crystal's structure and ground state.", "The magnetic order is undecided, since the lowest states are too close to rank with confidence."]}, "run_times": {"this_property": ["Our DFT code, r²SCAN single point with density of states (12 atoms, 294 k-points, 1,716-point k-mesh for the density of states, spin-polarised): 3.1 min on 16 vCPUs (AMD EPYC)."]}}